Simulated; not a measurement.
{"material": "amorphous SiO₂/largely crystalline HfO₂ with an oxide layer of 75% Na and 25% Tb", "family": "dipole layers between amorphous silica and largely crystalline hafnia", "design": {"dopant": "Na", "codopant": "Tb", "share": 25}, "added_cations_1e14_per_cm2": {"Na": 5.44, "Tb": 1.81}, "method": "Learned potentials made this structure. NEP89 quenched the two films, and PET-MAD relaxed them, and then, with every mass set to 25 u, melted the middle of the stack at 5000 K, held it at 3200 K for 4.5 ps, cooled it to 1400 K in 9 ps and then to 100 K, and relaxed it. r²SCAN in our DFT code at 500 eV (PAW, Γ point, dipole correction) then relaxed it for up to 12 steps, towards 0.12 eV/Å. Atoms tagged 0 stayed where the potentials put them, and those tagged 2 moved as one body. The undoped stacks' and crystalline oxides' values were calculated beforehand in our DFT code, with the same PAW files. A threshold shift is the vacuum step of a blank, which is the same stack with a layer of HfO₂, less this stack's. The learned potential is poor for open 4f shells, so it melted Y in place of Tb, and only the DFT relaxation tells the two apart. There Tb is trivalent, with its 4f electrons held in the core, so their levels are left out of the gap.", "check_against_measurements": "This method missed its check: for six elements, differences between mean shifts were 0.32 V off, where 0.25 was allowed and predicting no change gives 0.44. That supports a large change's direction, and not its size. The other quantities are unchecked. No measured shift was compared for Na. No measured shift was compared for Tb.", "limits": "There is no silicon channel, gate metal or fixed charge, and the layer was put at the interface by hand. The potentials have no explicit long-range electrostatics. PET-MAD's energies favour large dipoles more than r²SCAN's do, so it probably exaggerates differences between layers. The slab's free faces can set its gap. The melt's height is fixed by an assumed volume for each oxide, which the added thickness mostly repeats.", "note": "This is one small glass. Its step scatters from glass to glass by 0.6 to 1.2 V, depending on the layer, so only the mean of many is a prediction. A state's shares are as our DFT code divides it among the atoms, and another division would give other shares.", "caution": "Some of these results are doubtful; see the notes after them.", "zero_of_the_shifts": "The blank only adds HfO₂ to HfO₂, which should shift nothing, yet its vacuum step lies 0.26 ± 0.05 V from that of the stack with no layer, for an unknown cause. So the zero of these shifts is unsure by about that much, and those from the blank were mostly more negative than the measured ones.", "threshold_shift_of_all_cells_V": {"mean": -1.317, "standard_error": 0.083, "cells": 126, "mean_from_the_stack_with_no_layer": -1.059}, "r2SCAN": {"vacuum_step_hafnia_less_silica_eV": 0.378, "slab_gap_eV": 3.79, "highest_filled_state_shares": {"Si": 0.0, "O": 0.95, "Hf": 0.05, "Na": 0.0, "Tb": 0.0}, "lowest_empty_state_shares": {"Si": 0.32, "O": 0.64, "Hf": 0.0, "Na": 0.03, "Tb": 0.0}, "threshold_shift_V": -1.619, "largest_force_left_eV_per_angstrom": 0.086, "dopants": {"Na": {"effective_coordination_number": 3.52, "oxygen_bond_angstrom": 2.385, "share_of_its_oxygens_on_Si": 0.58, "share_of_its_oxygens_on_Hf": 0.53}, "Tb": {"effective_coordination_number": 4.61, "oxygen_bond_angstrom": 2.253, "share_of_its_oxygens_on_Si": 0.33, "share_of_its_oxygens_on_Hf": 0.67}}, "Si_O_Si_bridges": 44, "oxygens_on_one_Si": 8, "O_O_bonds": 0}, "structure_from_the_learned_potentials": {"cell_angstrom": [10.5, 10.5, 29.0], "elements": "Si Si O O O O Si Si O Si Si Si O O Si O O O O O Si Si Si O Si Si O O Si Si O Si O O O O O Si Si O O O O O O O O O O O Si O Si O O O Si O O O Si O O O O O O O O Si Si O O O O O Hf Hf Hf O O O Hf O O O O O Hf O Hf O Hf O O O O Hf O O Hf O Hf Hf Hf O O Hf Hf O Hf O O O O O Hf O O O O O Hf Hf Hf O Hf O Hf O O O O O O Hf O O O O O Hf O Hf O Na O Na Na O Na Na Tb Na Tb O O O", "tags": "11101110100010000010101010011111000100001110011001001010010111100110010111211111121212222121212112221222111211222212111221212112221111222222112111111111111111", "positions_angstrom": [[3.828, 0.517, 12.471], [7.986, 1.108, 9.407], [1.697, 5.617, 9.719], [2.651, 1.291, 7.493], [3.915, 10.423, 13.966], [5.312, 0.861, 11.873], [3.91, 6.471, 11.989], [8.625, 1.405, 6.384], [8.108, 7.86, 13.231], [2.862, 2.906, 7.424], [1.826, 6.92, 8.777], [10.411, 3.842, 6.334], [5.161, 5.883, 12.952], [6.499, 3.457, 7.657], [7.624, 4.631, 7.701], [4.256, 3.054, 6.502], [7.015, 5.874, 6.877], [8.949, 10.359, 5.961], [9.36, 6.8, 11.037], [7.37, 8.236, 5.836], [6.552, 1.906, 11.713], [3.783, 0.12, 7.531], [2.566, 4.348, 10.202], [3.461, 9.398, 6.5], [8.555, 8.077, 11.695], [7.291, 8.768, 9.042], [8.755, 1.414, 8.027], [8.57, 0.671, 17.841], [9.358, 0.647, 11.863], [8.551, 5.324, 10.717], [7.908, 1.232, 12.43], [6.392, 4.808, 12.659], [2.096, 7.242, 5.631], [6.136, 8.044, 8.152], [7.091, 1.838, 5.898], [5.932, 3.32, 12.173], [9.135, 4.276, 7.247], [0.604, 6.722, 6.118], [6.324, 7.329, 6.688], [3.176, 3.6, 8.882], [2.867, 1.82, 12.545], [2.84, 7.042, 13.017], [7.027, 2.165, 10.161], [7.843, 4.937, 9.265], [9.776, 2.42, 5.752], [7.398, 8.264, 10.559], [1.835, 8.278, 9.693], [1.421, 3.504, 6.917], [3.222, 7.095, 7.953], [9.489, 4.189, 11.227], [3.409, 7.758, 6.475], [8.639, 8.682, 8.083], [6.782, 3.984, 15.412], [4.869, 7.239, 5.966], [4.15, 7.648, 10.798], [10.0, 7.893, 5.853], [8.78, 8.806, 6.434], [3.062, 9.911, 11.513], [7.026, 10.352, 9.29], [6.041, 4.061, 17.982], [1.397, 2.55, 12.386], [7.188, 5.613, 11.546], [1.596, 3.231, 10.875], [5.224, 0.85, 7.306], [3.758, 9.966, 8.992], [0.192, 1.399, 12.381], [3.61, 5.018, 11.23], [0.204, 5.249, 5.497], [0.657, 6.54, 7.735], [3.263, 8.939, 10.216], [5.748, 2.313, 6.785], [9.344, 0.96, 10.272], [2.73, 2.432, 16.016], [6.196, 2.297, 19.842], [7.905, 2.437, 23.497], [8.988, 2.427, 19.555], [7.186, 5.907, 17.949], [4.778, 4.283, 19.442], [4.848, 7.632, 19.382], [0.867, 7.952, 17.741], [3.657, 2.673, 19.194], [2.656, 5.942, 23.491], [10.255, 7.788, 19.349], [10.347, 2.44, 23.44], [9.423, 9.502, 11.921], [7.907, 5.936, 23.492], [2.649, 9.441, 23.495], [10.301, 7.692, 21.483], [9.052, 7.689, 23.07], [8.617, 4.571, 18.353], [6.465, 9.437, 21.97], [0.994, 2.369, 19.828], [9.053, 0.686, 23.072], [8.585, 7.358, 18.265], [7.578, 4.183, 21.681], [6.034, 7.746, 17.779], [8.961, 9.432, 19.551], [3.799, 0.688, 23.07], [5.051, 0.687, 21.485], [7.58, 0.684, 21.684], [2.112, 2.334, 17.896], [5.052, 7.686, 21.483], [3.799, 7.69, 23.067], [3.802, 4.189, 23.072], [10.035, 0.674, 19.34], [6.055, 0.809, 17.622], [7.329, 4.475, 13.919], [1.216, 5.942, 21.964], [7.583, 9.336, 18.033], [0.92, 3.944, 17.691], [6.465, 5.936, 21.969], [7.579, 7.688, 21.682], [5.051, 4.187, 21.487], [10.303, 0.688, 21.484], [0.979, 9.496, 19.841], [10.348, 5.941, 23.437], [2.153, 9.49, 17.912], [5.396, 3.151, 15.206], [0.55, 5.938, 19.828], [2.329, 7.692, 21.676], [2.33, 0.691, 21.679], [6.201, 9.529, 19.749], [6.464, 2.434, 21.97], [7.518, 2.462, 18.129], [1.213, 9.441, 21.965], [7.835, 3.013, 16.179], [4.886, 0.678, 19.285], [10.343, 9.441, 23.44], [1.216, 2.44, 21.967], [2.654, 2.441, 23.496], [0.28, 7.266, 14.734], [0.878, 0.674, 17.746], [6.28, 5.966, 19.851], [2.933, 8.956, 16.188], [5.09, 9.437, 23.438], [9.052, 4.185, 23.068], [5.096, 2.437, 23.444], [5.098, 5.941, 23.443], [7.901, 9.437, 23.503], [2.33, 4.19, 21.681], [3.793, 5.967, 19.051], [10.292, 4.085, 19.335], [10.302, 4.186, 21.482], [9.386, 8.612, 14.689], [0.23, 9.994, 14.515], [6.314, 7.453, 14.947], [3.485, 0.665, 17.769], [10.251, 3.025, 9.554], [10.495, 5.424, 13.032], [8.024, 8.919, 16.084], [0.858, 6.006, 16.625], [0.163, 1.817, 15.158], [2.072, 8.73, 14.299], [3.309, 3.919, 14.363], [4.466, 1.209, 15.838], [1.177, 3.573, 13.553], [6.747, 5.525, 16.037], [3.655, 9.216, 19.275]]}, "structure_after_r2SCAN": {"cell_angstrom": [10.5, 10.5, 29.0], "elements": "Si Si O O O O Si Si O Si Si Si O O Si O O O O O Si Si Si O Si Si O O Si Si O Si O O O O O Si Si O O O O O O O O O O O Si O Si O O O Si O O O Si O O O O O O O O Si Si O O O O O Hf Hf Hf O O O Hf O O O O O Hf O Hf O Hf O O O O Hf O O Hf O Hf Hf Hf O O Hf Hf O Hf O O O O O Hf O O O O O Hf Hf Hf O Hf O Hf O O O O O O Hf O O O O O Hf O Hf O Na O Na Na O Na Na Tb Na Tb O O O", "tags": "11101110100010000010101010011111000100001110011001001010010111100110010111211111121212222121212112221222111211222212111221212112221111222222112111111111111111", "positions_angstrom": [[3.809, 0.45, 12.483], [7.98, 1.116, 9.412], [1.711, 5.611, 9.715], [2.651, 1.291, 7.493], [3.868, 10.273, 13.938], [5.289, 0.802, 11.871], [3.93, 6.445, 11.964], [8.625, 1.405, 6.384], [8.124, 7.842, 13.198], [2.862, 2.906, 7.424], [1.826, 6.92, 8.777], [10.411, 3.842, 6.334], [5.187, 5.877, 12.919], [6.499, 3.457, 7.657], [7.624, 4.631, 7.701], [4.256, 3.054, 6.502], [7.015, 5.874, 6.877], [8.949, 10.359, 5.961], [9.365, 6.789, 10.999], [7.37, 8.236, 5.836], [6.513, 1.866, 11.7], [3.783, 0.12, 7.531], [2.58, 4.341, 10.209], [3.461, 9.398, 6.5], [8.56, 8.062, 11.664], [7.291, 8.768, 9.042], [8.755, 1.414, 8.027], [8.373, 0.358, 17.9], [9.352, 0.624, 11.846], [8.592, 5.294, 10.71], [7.889, 1.202, 12.394], [6.37, 4.731, 12.677], [2.096, 7.242, 5.631], [6.136, 8.044, 8.152], [7.091, 1.838, 5.898], [5.866, 3.28, 12.122], [9.135, 4.276, 7.247], [0.604, 6.722, 6.118], [6.324, 7.329, 6.688], [3.176, 3.6, 8.882], [2.858, 1.759, 12.59], [2.789, 6.954, 12.944], [6.992, 2.152, 10.148], [7.843, 4.937, 9.265], [9.776, 2.42, 5.752], [7.377, 8.222, 10.542], [1.826, 8.279, 9.678], [1.421, 3.504, 6.917], [3.222, 7.095, 7.953], [9.592, 4.182, 11.144], [3.409, 7.758, 6.475], [8.639, 8.682, 8.083], [6.618, 3.729, 15.43], [4.869, 7.239, 5.966], [4.155, 7.644, 10.78], [10.0, 7.893, 5.853], [8.78, 8.806, 6.434], [3.028, 9.9, 11.482], [7.026, 10.352, 9.29], [5.864, 3.768, 18.004], [1.405, 2.507, 12.402], [7.278, 5.501, 11.625], [1.646, 3.209, 10.901], [5.224, 0.85, 7.306], [3.758, 9.966, 8.992], [0.202, 1.354, 12.363], [3.672, 5.008, 11.172], [0.204, 5.249, 5.497], [0.657, 6.54, 7.735], [3.26, 8.927, 10.208], [5.748, 2.313, 6.785], [9.345, 0.989, 10.261], [2.537, 2.134, 16.056], [6.024, 2.008, 19.867], [7.721, 2.14, 23.525], [8.815, 2.136, 19.574], [7.023, 5.603, 17.989], [4.609, 4.008, 19.471], [4.69, 7.336, 19.407], [0.698, 7.685, 17.72], [3.474, 2.422, 19.236], [2.471, 5.644, 23.518], [10.124, 7.49, 19.368], [10.162, 2.143, 23.467], [9.41, 9.487, 11.796], [7.723, 5.638, 23.52], [2.464, 9.144, 23.522], [10.116, 7.395, 21.511], [8.867, 7.392, 23.097], [8.448, 4.271, 18.368], [6.28, 9.14, 21.997], [0.816, 2.073, 19.849], [8.868, 0.389, 23.099], [8.435, 7.045, 18.32], [7.394, 3.886, 21.708], [5.888, 7.455, 17.796], [8.813, 9.119, 19.603], [3.614, 0.391, 23.098], [4.867, 0.39, 21.513], [7.396, 0.387, 21.711], [1.93, 2.048, 17.961], [4.867, 7.389, 21.51], [3.615, 7.393, 23.094], [3.617, 3.892, 23.099], [9.856, 0.381, 19.371], [5.858, 0.572, 17.644], [7.208, 4.281, 13.968], [1.031, 5.645, 21.991], [7.446, 9.001, 18.101], [0.723, 3.647, 17.704], [6.281, 5.639, 21.996], [7.395, 7.391, 21.709], [4.867, 3.89, 21.514], [10.118, 0.391, 21.512], [0.826, 9.205, 19.853], [10.164, 5.644, 23.464], [1.98, 9.229, 17.931], [5.235, 2.904, 15.188], [0.393, 5.642, 19.843], [2.145, 7.395, 21.703], [2.146, 0.394, 21.706], [6.034, 9.237, 19.769], [6.28, 2.137, 21.998], [7.346, 2.173, 18.149], [1.028, 9.144, 21.992], [7.654, 2.746, 16.196], [4.73, 0.398, 19.321], [10.159, 9.144, 23.467], [1.031, 2.143, 21.994], [2.47, 2.144, 23.523], [0.235, 7.113, 14.704], [0.694, 0.39, 17.765], [6.111, 5.67, 19.876], [2.802, 8.851, 16.164], [4.906, 9.14, 23.465], [8.868, 3.888, 23.095], [4.912, 2.14, 23.471], [4.913, 5.644, 23.47], [7.716, 9.14, 23.53], [2.146, 3.893, 21.708], [3.634, 5.688, 19.042], [10.114, 3.795, 19.36], [10.117, 3.889, 21.509], [9.315, 8.433, 14.761], [0.104, 9.845, 14.504], [6.186, 7.274, 15.116], [3.295, 0.407, 17.86], [10.33, 2.946, 9.543], [10.656, 5.434, 12.944], [7.916, 8.627, 16.138], [0.669, 5.724, 16.614], [0.273, 1.649, 15.179], [1.98, 8.611, 14.259], [3.202, 3.715, 14.546], [4.311, 0.936, 15.898], [1.162, 3.517, 13.574], [6.557, 5.257, 16.077], [3.488, 8.89, 19.256]]}, "notes_on_the_results": {"known_limit": "Where our DFT code holds a lanthanide's 4f shell in the core, it uses pslibrary's PAW files with an added f projector. That projector was set by agreement with VASP, so a repeat in VASP isn't wholly independent. "}, "run_times": ["melt and quench of 2 cells with the learned potential PET-MAD, 64 runs (158 atoms): 2,491 to 6,196 s each on 4 vCPUs (AMD EPYC, Intel Xeon).", "r²SCAN relaxation in our DFT code, 127 runs (158 atoms): 100 to 1,220 s each on 16 vCPUs (AMD EPYC, Intel Xeon).", "HSE06 single point in our DFT code, 4 runs (158 atoms): 748 to 918 s each on 16 vCPUs (Intel Xeon)."]}